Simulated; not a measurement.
{"formula": "SrCO3", "space_group": "Pnma", "property": "the elastic constants, and the bulk, shear and Young's moduli", "method": {"name": "small strains, starting from the crystal as relaxed in BLYP", "program": "our DFT code", "run_in": "BLYP", "as_run": ["Our DFT code strained the relaxed crystal, in BLYP."], "by_quantity": ["bulk modulus: BLYP, Hill's mean"], "in_general": "The cell is strained slightly along each independent direction, its atoms are relaxed, and the elastic constants are read from the stresses, in the ground state's own method and magnetic order. The moduli are Hill's means for a dense polycrystal at 0 K. They say how a perfect crystal gives at first, and nothing of when it yields or breaks. Our DFT code, VASP or ABINIT gives the forces and stresses, and our own scripts fit the constants to them. Outside our DFT code they also relax the atoms, and they correct VASP's stress for its cutoff."}, "notes": ["Our DFT code strained the relaxed crystal, in BLYP."], "values": {"bulk_modulus_in_GPa": 54, "shear_modulus_in_GPa": 28, "Young's_modulus_in_GPa": 71}, "structure": {"cell": {"a": 6.252, "b": 5.2, "c": 8.564}, "sites": [["Sr", "4c", 0.2437, 0.25, 0.0839], ["C", "4c", 0.0791, 0.25, 0.7416], ["O", "4c", 0.0871, 0.25, 0.5903], ["O", "8d", 0.0806, 0.0335, 0.8179]], "relaxed_in": "BLYP", "starting_structure": "a measured one from the Crystallography Open Database"}, "notes_on_the_results": {"notes": ["Elastic constants in GPa (atoms relaxed under strains of about 1%, x along a and y in the plane of a and b): C₁₁ = 70.7, C₁₂ = 27.0, C₁₃ = 34.1, C₂₂ = 126, C₂₃ = 45.5, C₃₃ = 90.1, C₄₄ = 30.3, C₅₅ = 29.3, C₆₆ = 21.5.", "A polycrystal, by Hill's mean: bulk modulus 53.7 GPa, shear modulus 27.5 GPa, Young's modulus 70.5 GPa, Poisson's ratio 0.28."]}, "run_times": {"this_calculation": ["Our DFT code, BLYP relaxation in a fixed cell for the elastic constants, 7 runs (20 atoms, 72 k-points): from 12 s (6 steps) to 49 s (7 steps) on 16 vCPUs, summing to 2.3 min."]}}